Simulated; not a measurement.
{"formula": "SrBiF5", "space_group": "Pbcm", "property": "Bader charges", "method": {"name": "r²SCAN, with Bader's analysis of the density", "program": "our DFT code", "known_error": "In our tests on over 100 crystals, our DFT code's and VASP's mean charges of an element differed by 0.01 e in the median, and by about 0.3 e at most, in perchlorates, where our DFT code's match a calculation with all the electrons."}, "notes": ["A Bader charge is not an oxidation state: in a salt it's usually smaller, and in an alloy it also counts how the atoms share the space.", "Our own script averages the atoms' charges, and gives any maximum of the density on a bond between two like atoms of a non-metal or metalloid to those atoms.", "The values leave out spin–orbit coupling.", "The remaining notes are on the crystal's structure and ground state.", "Without spin–orbit coupling, the gap in r²SCAN of a compound of Pb, Bi or Po can be far wider than the real one, as it is in PbTe and Bi₂Te₃.", "With spin–orbit coupling a gap in r²SCAN is usually too narrow, so it needn't be nearer the real one than the gap without."], "values": {"mean_charges_e": {"Sr": 1.74, "Bi": 2.22, "F": -0.79}, "mean_basin_volumes_Å3": {"Sr": 16.1, "Bi": 19.3, "F": 14.3}}, "structure": {"cell": {"a": 4.231, "b": 8.531, "c": 11.968}, "sites": [["Sr", "4c", 0.0194, 0.25, 0], ["Bi", "4d", 0.3783, 0.5637, 0.25], ["F", "4d", -0.0007, 0.722, 0.25], ["F", "8e", 0.0518, 0.0053, 0.6111], ["F", "8e", 0.4852, 0.7351, 0.1142]], "relaxed_in": "r²SCAN", "starting_structure": "a guess, made by putting other elements into another crystal's structure, and relaxing or resizing it with learned potentials"}, "ground_state": {"method": "r²SCAN", "program": "our DFT code", "energy_above_hull_meV_per_atom": 34, "magnetic_order": "none"}, "run_times": {"this_property": ["Our DFT code, r²SCAN single point with Bader charges (28 atoms, 108 k-points): 13 s on 16 vCPUs (AMD EPYC)."]}}